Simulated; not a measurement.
{"formula": "SrGaO(BO3)", "space_group": "Pccn", "property": "elastic stiffness", "method": {"name": "r²SCAN, from the stresses under strains of about 1% with the atoms relaxed, at 0 K", "program": "dft", "known_error": "In our tests of r²SCAN on semiconductors and insulators without moments, the bulk modulus was typically 6% from the measured one (167 crystals), and the shear modulus 4%, mostly too high (57)."}, "notes": ["The constants are the independent ones, in Voigt's notation, with x along a and y in the plane of a and b.", "The first three moduli are a polycrystal's, as Hill's means of Reuss's and Voigt's bounds, and they give the sound speeds and the Debye temperature. The hydrostatic bulk modulus is a single crystal's, in the limit of zero pressure. The minimum conductivity is Cahill's estimate of what vibrations alone would carry in the same solid fully disordered, at high temperature, and isn't the crystal's.", "An elastically stable crystal can still have unstable vibrations.", "The remaining notes are on the crystal's structure and ground state.", "The gap in r²SCAN is typically 20 to 30% too narrow, by our tests."], "structure": {"cell": {"a": 8.943, "b": 15.324, "c": 5.809}, "sites": [["Sr", "8e", 0.1171, 0.1489, 0.1121], ["Ga", "8e", 0.2387, 0.5512, 0.1292], ["B", "8e", 0.019, 0.6437, 0.8671], ["O", "8e", 0.0708, 0.6177, 0.0818], ["O", "8e", 0.0969, 0.6236, 0.6676], ["O", "8e", 0.1113, 0.1893, 0.6484], ["O", "8e", 0.2259, 0.0196, 0.8812]], "relaxed_in": "r²SCAN", "starting_structure": "a measured one from the Crystallography Open Database"}, "values": {"bulk_modulus_GPa": 73.2, "shear_modulus_GPa": 26.6, "young_modulus_GPa": 71.2, "poisson_ratio": 0.34, "elastically_stable": true, "elastic_constants_GPa": {"C11": 130, "C12": 70.8, "C13": 52.8, "C22": 89.1, "C23": 33.7, "C33": 149, "C44": 17.3, "C55": 33.5, "C66": 23.2}, "density_g_per_cm3": 3.87, "hydrostatic_bulk_modulus_GPa": 70.6, "bulk_modulus_bounds_GPa": [70.6, 75.9], "shear_modulus_bounds_GPa": [24.3, 28.9], "universal_anisotropy_index": 1.0, "bulk_over_shear_modulus": 2.75, "young_moduli_along_x_y_z_GPa": [68.8, 50.3, 127], "linear_compressibilities_along_x_y_z_per_TPa": [1.26, 8.59, 4.32], "longitudinal_sound_speed_km_per_s": 5.3, "transverse_sound_speed_km_per_s": 2.62, "mean_sound_speed_km_per_s": 2.94, "debye_temperature_K": 361, "minimum_lattice_thermal_conductivity_W_per_m_K": 1.0}, "ground_state": {"method": "r²SCAN", "program": "dft", "energy_above_hull_meV_per_atom": 0, "magnetic_order": "none"}, "run_times": {"this_property": ["r²SCAN relaxation in a fixed cell for the elastic constants, 7 runs (56 atoms, 30 k-points): from 30 s (4 steps) to 70 s (5 steps) on 16 vCPUs (AMD EPYC), summing to 5.7 min."]}}